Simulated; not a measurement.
{"formula": "C3H2N2O3", "space_group": "P2_1/c", "property": "Bader charges", "method": {"name": "r²SCAN+rVV10, with Bader's analysis of the density", "program": "our DFT code", "known_error": "In our tests on over 100 crystals, our DFT code's and VASP's mean charges of an element differed by 0.01 e in the median, and by about 0.3 e at most, in perchlorates, where our DFT code's match a calculation with all the electrons."}, "notes": ["Sites are numbered by element in the order of the structure's list, and are given only where an element's atoms differ by 0.05 e or more.", "A Bader charge is not an oxidation state: in a salt it's usually smaller, and in an alloy it also counts how the atoms share the space.", "Our own script averages the atoms' charges, and gives any maximum of the density on a bond between two like atoms of a non-metal or metalloid to those atoms.", "The remaining notes are on the crystal's structure and ground state.", "In a crystal of molecules, the gap in r²SCAN+rVV10 was typically 35 to 45% narrower than by G₀W₀ in our tests."], "values": {"mean_charges_e": {"C": 1.73, "H": 0.55, "O": -1.21, "N": -1.33}, "charges_of_unlike_sites_e": {"C1": 1.61, "C2": 1.59, "C3": 2.0}, "mean_basin_volumes_Å3": {"C": 4.5, "H": 2.4, "O": 17.7, "N": 14.2}}, "structure": {"cell": {"a": 4.843, "b": 8.138, "c": 11.535, "beta": 112.84}, "sites": [["C", "4e", 0.028, 0.225, 0.2163], ["C", "4e", 0.1762, 0.2091, 0.3606], ["C", "4e", 0.4672, 0.1349, 0.7901], ["H", "4e", 0.1873, 0.1464, 0.595], ["H", "4e", 0.4117, 0.6884, 0.5149], ["O", "4e", 0.0762, 0.1344, 0.4267], ["O", "4e", 0.2082, 0.6637, 0.3513], ["O", "4e", 0.3242, 0.553, 0.7087], ["N", "4e", 0.2177, 0.1797, 0.6851], ["N", "4e", 0.4347, 0.2043, 0.8944]], "relaxed_in": "r²SCAN+rVV10", "starting_structure": "a calculated one from the Materials Cloud three-dimensional crystals database, as copied in the data set Massive Atomic Diversity"}, "ground_state": {"method": "r²SCAN+rVV10", "program": "our DFT code", "energy_above_hull_meV_per_atom": 99, "magnetic_order": "none"}, "notes_on_the_results": {"notes": ["The basins leave out 5% of the cell, where the density is under 0.001 electrons per bohr³."]}, "run_times": {"this_property": ["Our DFT code, r²SCAN+rVV10 single point with Bader charges (40 atoms, 96 k-points): 22 s on 16 vCPUs (AMD EPYC)."]}}